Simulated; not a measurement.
{"formula": "C26H28N6O4S2", "space_group": "P-1", "property": "Bader charges", "method": {"name": "r²SCAN+rVV10, with Bader's analysis of the density", "program": "our DFT code", "known_error": "In our tests on over 100 crystals, our DFT code's and VASP's mean charges of an element differed by 0.01 e in the median, and by about 0.3 e at most, in perchlorates, where our DFT code's match a calculation with all the electrons."}, "notes": ["Sites are numbered by element in the order of the structure's list, and are given only where an element's atoms differ by 0.05 e or more.", "A Bader charge is not an oxidation state: in a salt it's usually smaller, and in an alloy it also counts how the atoms share the space.", "Our own script averages the atoms' charges, and gives any maximum of the density on a bond between two like atoms of a non-metal or metalloid to those atoms.", "The remaining notes are on the crystal's structure and ground state.", "In a crystal of molecules, the gap in r²SCAN+rVV10 was typically 35 to 45% narrower than by G₀W₀ in our tests."], "structure": {"cell": {"a": 7.28, "b": 8.85, "c": 10.057, "alpha": 89.62, "beta": 73.5, "gamma": 78.5}, "sites": [["C", "2i", 0.0114, 0.4761, 0.0684], ["C", "2i", 0.056, 0.4043, 0.3236], ["C", "2i", 0.1168, 0.6102, 0.7036], ["C", "2i", 0.1395, 0.5741, 0.8335], ["C", "2i", 0.175, 0.0507, 0.1122], ["C", "2i", 0.2013, 0.4483, 0.2175], ["C", "2i", 0.2042, 0.1975, 0.6703], ["C", "2i", 0.2147, 0.0521, 0.482], ["C", "2i", 0.2745, 0.6545, 0.5879], ["C", "2i", 0.3619, 0.2594, 0.5974], ["C", "2i", 0.3711, 0.1073, 0.3992], ["C", "2i", 0.3956, 0.7759, 0.1434], ["C", "2i", 0.4485, 0.2138, 0.4572], ["H", "2i", 0.0761, 0.3818, 0.4249], ["H", "2i", 0.0847, 0.051, 0.2195], ["H", "2i", 0.0898, 0.1187, 0.051], ["H", "2i", 0.134, 0.2326, 0.7794], ["H", "2i", 0.1547, 0.9682, 0.4379], ["H", "2i", 0.2723, 0.5797, 0.8598], ["H", "2i", 0.3087, 0.0927, 0.1047], ["H", "2i", 0.3079, 0.7687, 0.2504], ["H", "2i", 0.3392, 0.4567, 0.2352], ["H", "2i", 0.3575, 0.7696, 0.7314], ["H", "2i", 0.4167, 0.34, 0.6479], ["H", "2i", 0.4352, 0.0686, 0.2912], ["H", "2i", 0.4684, 0.6607, 0.0969], ["H", "2i", 0.5023, 0.8484, 0.1378], ["O", "2i", 0.2886, 0.6213, 0.4668], ["O", "2i", 0.3655, 0.8566, 0.8956], ["N", "2i", 0.1289, 0.0953, 0.6164], ["N", "2i", 0.1813, 0.4843, 0.0929], ["N", "2i", 0.3947, 0.7322, 0.629], ["S", "2i", 0.2357, 0.8555, 0.0428]], "relaxed_in": "r²SCAN+rVV10", "starting_structure": "a measured one from the Crystallography Open Database"}, "values": {"mean_charges_e": {"C": 0.28, "H": 0.12, "O": -1.29, "N": -1.31, "S": 1.28}, "charges_of_unlike_sites_e": {"C1": 0.55, "C2": -0.01, "C3": -0.04, "C4": -0.04, "C5": -0.23, "C6": 0.58, "C7": 0.56, "C8": 0.54, "C9": 1.53, "C10": -0.01, "C11": -0.03, "C12": -0.21, "C13": 0.4, "H1": 0.11, "H2": 0.11, "H3": 0.06, "H4": 0.05, "H5": 0.08, "H6": 0.09, "H7": 0.09, "H8": 0.11, "H9": 0.07, "H10": 0.51, "H11": 0.1, "H12": 0.1, "H13": 0.09, "H14": 0.07, "O1": -1.22, "O2": -1.36, "N1": -1.3, "N2": -1.29, "N3": -1.35}, "mean_basin_volumes_Å3": {"C": 9.6, "H": 5.8, "O": 18.1, "N": 15.4, "S": 15.6}}, "ground_state": {"method": "r²SCAN+rVV10", "program": "our DFT code", "energy_above_hull_meV_per_atom": 217, "magnetic_order": "none"}, "run_times": {"this_property": ["Our DFT code, r²SCAN+rVV10 single point with Bader charges (66 atoms, 75 k-points): 56 s on 16 vCPUs (Intel Xeon)."]}}